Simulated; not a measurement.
{"formula": "PbTcCl6", "space_group": "C2/m", "property": "magnetocrystalline anisotropy and orbital moments", "method": {"name": "r²SCAN with spin–orbit coupling, in the projected form, by second variation", "program": "dft", "known_error": "On insulators with first-row d³ or high-spin d⁵ ions in our tests, it missed the measured anisotropy by up to 0.35 meV per magnetic atom. On eight of those in the DFT code, second variation missed by up to 0.13 meV, which was half of that crystal's measured value, and gave the wrong sign for one with a tiny anisotropy. r²SCAN has no unique form for spins that can tilt. On 60 random magnets with small cells, in the DFT code but with older PAW data and coarser k-meshes, the spin–orbit part in its multicollinear form, which we trust less, differed from the projected form's by a median of 21%, and had the other sign for 6. In the projected form, second variation came within 10% of self-consistent runs for 56 of the 58 of those that had both."}, "notes": ["With so heavy an element, second variation can be a third off a self-consistent result.", "With 4d and 5d ions we have set three insulators against measurements, whose sizes are uncertain by a factor of two or three. For SrRu₂O₆ and NaOsO₃ r²SCAN gave the measured easy axis, but a smaller size, by up to about five times, or fifteen with canting left out. For (NH₄)₂ReF₆, with rubidium standing in for its ammonium, it gave about twice the size that a powder's susceptibility suggests, and the other sign.", "The anisotropy is for 0 K, and includes the dipolar energy. We haven't tested the orbital moments against measurements.", "An element's sites are numbered as they come in the structure.", "The remaining notes are on the crystal's structure and ground state.", "Without a U, the gap in r²SCAN+rVV10 of a compound with moments on an open d shell can be several times too narrow.", "r²SCAN+rVV10 can choose the wrong magnetic order, or give one to a crystal that really has none."], "caution": "Some of these results are doubtful; see the notes after them.", "values": {"anisotropy_constant_MJ_per_m3": 0.064, "anisotropy_energy_meV_per_magnetic_atom": 0.09, "easy_axis": "b", "hard_axis": "[−0.08 0 1]", "direction_is_clear_of_the_known_error": false, "orbital_moments_μB": {"spins along b": {"Tc": -0.021, "Cl1": 0.005, "Cl2": 0.001}, "spins along [1 0 0.61]": {"Tc": -0.022, "Cl1": 0.001, "Cl2": 0.003}}}, "structure": {"cell": {"a": 7.887, "b": 9.045, "c": 7.314, "beta": 120.19}, "sites": [["Pb", "2a", 0, 0, 0], ["Tc", "2c", 0, 0, 0.5], ["Cl", "4i", 0.2775, 0, 0.4608], ["Cl", "8j", 0.1389, 0.182, 0.7675]], "relaxed_in": "r²SCAN+rVV10", "starting_structure": "a calculated one from the Alexandria database"}, "ground_state": {"method": "r²SCAN+rVV10", "program": "dft", "energy_above_hull_meV_per_atom": 46, "magnetic_order": "antiferromagnetic"}, "notes_on_the_results": {"notes": ["In the calculated order, spins are opposed in all of the Tc–Tc pairs at 6.00 Å and in all at 7.31 Å. The real crystal's pattern can be another.", "Spin–orbit coupling is added to the collinear state by second variation. In r²SCAN the spin moments within atomic spheres are Tc ±2.01, Cl1 ±0.05, Cl2 ±0.04 μB. Without spin–orbit coupling, and on a rough k-mesh, the gap is about 2.0 eV.", "The easiest direction comes out as b. Spins along [1 0 0.61] cost 0.090 meV per magnetic atom more, and along [−0.08 0 1], the hardest, 0.354. The barrier between the first two is K = 0.064 MJ/m³, to within about 0.006 from the k-points and their smearing. In our tests on insulators semilocal functionals have missed by as much as this K, so which direction is easiest is in some doubt.", "In meV per magnetic atom, the energy along [1 0 0.61] less that along b is made of +0.092 from spin–orbit coupling in second variation and −0.002 from the dipolar fields between the atoms (without a sample's shape). Half the change in each element's spin–orbit energy is Pb +0.038, Tc +0.018, Cl +0.034. That splits what two elements cause together equally between them, and would add up to the first part if second order were exact.", "Orbital moments are means over a site's atoms, projected on orthogonalised (Löwdin) atomic orbitals, in second variation, and positive where parallel to the atom's spin.", "The dipolar part is summed over the spin density of the run without spin–orbit coupling. It leaves out each atom's field on itself, taking an atom to be all the points that lie nearest to it.", "In its projected form, r²SCAN sees the spin density only along the direction that is being tested, so a tilt of the spins away from that direction has no exchange field.", "The finest k-mesh has 216 points, with a smearing of 0.05 eV. The directions are compared by their free energies at that smearing. The PAW data and the cutoff, of 528 eV, are the defaults of the DFT code."]}, "run_times": {"this_property": ["r²SCAN single point (16 atoms, 3×3×3 k-mesh, spin-polarised): 18 s on 4 vCPUs (Intel Xeon).", "NumPy and SciPy, dipolar sum over the spin density: 12 s on 4 vCPUs (Intel Xeon).", "r²SCAN single point with force-theorem magnetic anisotropy, continued from the converged state (16 atoms, 3×3×3 k-mesh, 6×6×6 k-mesh for the non-self-consistent bands, spin-polarised): 2.9 min on 4 vCPUs (Intel Xeon).", "Together these used 14 vCPU-minutes."]}}